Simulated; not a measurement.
{"formula": "MgTiF6", "space_group": "Fm-3m", "property": "effective masses", "method": {"name": "r²SCAN without spin–orbit coupling or phonons, as the bare bands' conductivity masses, averaged over each edge's carriers at 300 K", "program": "The DFT code and BoltzTraP2 26.3.1"}, "notes": ["The distance to the next band is the least at one k-point, among the states within 0.1 eV of the edge.", "The remaining notes are on the crystal's structure and ground state.", "The gap of a halide in r²SCAN is typically 25 to 35% too narrow, by our tests."], "caution": "Some of these results are doubtful; see the notes after them.", "structure": {"cell": {"a": 7.688}, "sites": [["Mg", "4a", 0, 0, 0], ["Ti", "4b", 0.5, 0.5, 0.5], ["F", "24e", 0.2571, 0, 0]], "relaxed_in": "r²SCAN", "starting_structure": "a calculated one from the Alexandria database"}, "values": {"electron_mass_mₑ": 11, "electron_density_of_states_mass_mₑ": 29, "effective_density_of_conduction_states_at_300_K_per_cm3": 3.9e+21, "conduction_bottom_at": "Γ", "distance_to_the_next_conduction_band_eV": 0.0, "hole_mass_mₑ": 3.8, "hole_density_of_states_mass_mₑ": 17, "effective_density_of_valence_states_at_300_K_per_cm3": 1.8e+21, "valence_top_at": "Γ", "distance_to_the_next_valence_band_eV": 0.0}, "ground_state": {"method": "r²SCAN", "program": "dft", "energy_above_hull_meV_per_atom": 0, "magnetic_order": "none"}, "notes_on_the_results": {"notes": ["Three bands meet at the conduction bottom.", "Three bands meet at the valence top."], "on_the_method": {"known_error": "We have no test on bands as narrow as its electrons' and holes', whose masses depend strongly on the functional, and whose real carriers often hop as small polarons."}}, "run_times": {"this_property": ["r²SCAN single point with band energies, 4 runs (8 atoms, 5×5×5 k-mesh): from 5 s (bands at 1 k-point) to 10 s (bands at 133 k-points) on 4 vCPUs (AMD EPYC), summing to 29 s.", "r²SCAN single point with band energies, 2 runs (8 atoms, 5×5×5 k-mesh, bands at 320 k-points): 8 to 10 s each on 16 vCPUs (AMD EPYC).", "BoltzTraP2, band interpolation and Boltzmann transport (8 atoms, 7 bands, 211 irreducible k-points): 11 s on 4 vCPUs (AMD EPYC).", "Together these used 7.5 vCPU-minutes."]}}